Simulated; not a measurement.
{"formula": "Ta6Mn5Ru", "space_group": "Immm", "property": "Bader charges", "method": {"name": "r²SCAN, with Bader's analysis of the density", "program": "our DFT code", "known_error": "In our tests on over 100 crystals, our DFT code's and VASP's mean charges of an element differed by 0.01 e in the median, and by about 0.3 e at most, in perchlorates, where our DFT code's match a calculation with all the electrons."}, "notes": ["Sites are numbered by element in the order of the structure's list, and are given only where an element's atoms differ by 0.05 e or more.", "A Bader charge is not an oxidation state: in a salt it's usually smaller, and in an alloy it also counts how the atoms share the space.", "Our own script averages the atoms' charges, and gives any maximum of the density on a bond between two like atoms of a non-metal or metalloid to those atoms.", "Electrons between the atoms, as in an electride, count as an atom's unless the density has a maximum there.", "The values leave out spin–orbit coupling."], "structure": {"cell": {"a": 4.335, "b": 6.132, "c": 12.992}, "sites": [["Ta", "4g", 0, 0.2437, 0], ["Ta", "8l", 0, 0.2531, 0.3307], ["Mn", "2b", 0, 0.5, 0.5], ["Mn", "4i", 0, 0, 0.1666], ["Mn", "4j", 0.5, 0, 0.3335], ["Ru", "2c", 0.5, 0.5, 0]], "relaxed_in": "r²SCAN", "starting_structure": "a calculated one from the Alexandria database"}, "values": {"mean_charges_e": {"Ta": 0.83, "Mn": -0.68, "Ru": -1.58}, "charges_of_unlike_sites_e": {"Ta1": 0.88, "Ta2": 0.81, "Mn1": -0.65, "Mn2": -0.73, "Mn3": -0.65}, "mean_basin_volumes_Å3": {"Ta": 14.3, "Mn": 13.7, "Ru": 18.6}}, "ground_state": {"method": "r²SCAN", "program": "our DFT code", "energy_above_hull_meV_per_atom": 0, "magnetic_order": "none"}, "run_times": {"this_property": ["Our DFT code, r²SCAN single point with Bader charges (12 atoms, 540 k-points): 23 s on 16 vCPUs (AMD EPYC)."]}}